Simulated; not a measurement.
{"formula": "Y3Ru2Ge7", "space_group": "Cmmm", "property": "Bader charges", "method": {"name": "r²SCAN, with Bader's analysis of the density", "program": "our DFT code", "known_error": "In our tests on over 100 crystals, our DFT code's and VASP's mean charges of an element differed by 0.01 e in the median, and by about 0.3 e at most, in perchlorates, where our DFT code's match a calculation with all the electrons."}, "notes": ["Sites are numbered by element in the order of the structure's list, and are given only where an element's atoms differ by 0.05 e or more.", "A Bader charge is not an oxidation state: in a salt it's usually smaller, and in an alloy it also counts how the atoms share the space.", "Our own script averages the atoms' charges, and gives any maximum of the density on a bond between two like atoms of a non-metal or metalloid to those atoms.", "Electrons between the atoms, as in an electride, count as an atom's unless the density has a maximum there."], "values": {"mean_charges_e": {"Y": 1.7, "Ru": -0.95, "Ge": -0.46}, "charges_of_unlike_sites_e": {"Y1": 1.65, "Y2": 1.73, "Ge1": -0.59, "Ge2": -0.85, "Ge3": -0.25, "Ge4": -0.22}, "mean_basin_volumes_Å3": {"Y": 15.8, "Ru": 20.4, "Ge": 20.8}}, "structure": {"cell": {"a": 4.333, "b": 25.327, "c": 4.259}, "sites": [["Y", "2a", 0, 0, 0], ["Y", "4j", 0, 0.3164, 0.5], ["Ru", "4i", 0, 0.1276, 0], ["Ge", "2c", 0.5, 0, 0.5], ["Ge", "4i", 0, 0.2221, 0], ["Ge", "4i", 0, 0.414, 0], ["Ge", "4j", 0, 0.0848, 0.5]], "relaxed_in": "r²SCAN", "starting_structure": "a calculated one from the Alexandria database"}, "ground_state": {"method": "r²SCAN", "program": "our DFT code", "energy_above_hull_meV_per_atom": 50, "magnetic_order": "none"}, "run_times": {"this_property": ["Our DFT code, r²SCAN single point with Bader charges (12 atoms, 384 k-points): 19 s on 16 vCPUs (AMD EPYC)."]}}